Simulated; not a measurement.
{"material": "P6₃/mmc Ti₃Al(0001) on P6₃/mmc Pm(0001)", "family": "joints between two conductors", "design": {"substrate": "Pm", "film": "Ti3Al", "fit": 1}, "method": "One abrupt interface between two stoichiometric slabs in vacuum, at 0 K, with the film strained to the substrate. Indices are on the axes of each space group's standard setting. Each crystal was relaxed beforehand in r²SCAN+rVV10 in VASP. The learned potential PET-MAD ranked its faces and endings, and with D3 chose the arrangement, and but for magnetic metals and some other magnets set the film's thinning and inner displacements and each slab's far face, which DFT holds as they are. r²SCAN+rVV10 in our DFT code (PAW, 480 eV, dipole correction) relaxed up to 6 Å on each side of the interface, and the same atoms of each slab alone, for up to three pairs of endings. The values are those of the pair with the highest work of separation less the cost of its two cuts, which is the potential's less what the bare slabs gain in DFT.", "check_against_measurements": {"summary": "The works were compared with published values for 30 pairs. The 6 pairs of solid elements, whose values rest on estimated surface energies, were 0.27 J/m² off (root mean square), but the 24 of a metal on a carbide, nitride or boride, mostly measured as liquid drops and then raised by 28% (the median by which the solid metals' calculated surface energies exceed their liquids' measured surface tensions), were 1.3 J/m² too high on average, and their differences hardly beat predicting none (1.15 against 1.26 J/m²). The work functions of 41 faces, nearly all of elements, were 0.31 eV off, and 0.11 eV too low on average. Works between other compounds, and the distance, are unchecked. About a fifth of the library was added after this comparison: most of its magnets, ordered alloys and semimetals, every crystal of over 24 atoms, and those with Pr, Nd or a noble gas.", "properties": {"work of separation": {"bar": "missed, with an error in a change of 1.18 J/m², against a bar of 0.45 and 1.44 for predicting no change", "least_change_taken_as_resolved": "1.45 J/m²"}, "contact potential": {"bar": "missed, with an error in a change of 0.41 eV, against a bar of 0.30 and 0.82 for predicting no change", "least_change_taken_as_resolved": "0.45 eV"}}}, "warnings": ["The 4f electrons of Pm are held in the core, as for a trivalent atom, by pslibrary's PAW files with an added f projector that was set by agreement with VASP.", "Nothing tests how far the two crystals would react in time, or whether this interface could be grown. Other faces, endings or oxygen contents can give very different values."], "caution": "Some of these results are doubtful; see the notes after them.", "substrate": {"formula": "Pm", "space_group": "P6_3/mmc", "lattice_lengths_A": [3.66, 3.66, 11.747], "face": "(0001)", "cells_in_the_ending": 1, "outer_planes_before_relaxing": "Pm, Pm at 2.9 Å", "bare_work_function_eV": 3.36}, "film": {"formula": "Ti3Al", "space_group": "P6_3/mmc", "lattice_lengths_A": [5.74, 5.74, 4.624], "face": "(0001)", "cells_in_the_ending": 1, "outer_planes_before_relaxing": "Ti₃Al, Ti₃Al at 2.3 Å", "on_the_relaxed_bare_face": "each element's outermost atom lies at a depth of 0.0 Å for Al and 0.1 Å for Ti", "note": "The lattice lengths are the unstrained crystal's, and the bare levels the strained film's.", "bare_work_function_eV": 4.41}, "fit": "3 cells of Ti₃Al(0001) on 7 of Pm(0001), with [1-100] along [5-4-10], in 81.2 Å² and 88 atoms; the film is strained by −2.6% and −2.6% in the plane and +1.3% along its normal", "values": {"work_of_separation_J_per_m2": 2.94, "shortest_distance_across_A": 2.92, "contact_potential_eV": 1.05}, "standard_errors": {}, "definitions": {"work_of_separation_J_per_m2": "The energy to part the interface into two relaxed slabs, with the film still strained.", "shortest_distance_across_A": "The shortest distance between an atom of the substrate and one of the film.", "contact_potential_eV": "The film's work function less the substrate's, on the bare faces that join."}, "search": ["the learned potential PET-MAD, with D3's dispersion, relaxed 32 placings, and has a work of separation of 2.81 J/m² for this one", "Pm ends, before relaxing and in one cell of its face, in Pm, Pm at 2.9 Å", "Ti₃Al ends, before relaxing and in one cell of its face, in Ti₃Al, Ti₃Al at 2.3 Å", "the potential has no spin, and was given La in place of Pm"], "other_endings": [], "bonding": "shortest distance across 2.92 Å (Al–Pm, the film's atom first); contacts within 1.17 times their covalent radii and 0.7 Å of both atoms' shortest: Al–Pm 8.6 per nm² at 2.92–3.42 Å, Ti–Pm 14.8 per nm² at 3.00–3.38 Å", "structure": {"cell_A": [[-1.83, 9.51, 0.0], [-7.321, -6.34, 0.0], [0.0, 0.0, 34.56]], "symbols": "Pm Pm Pm Pm Pm Pm Pm Pm Pm Pm Pm Pm Pm Pm Pm Pm Pm Pm Pm Pm Pm Pm Pm Pm Pm Pm Pm Pm Ti Ti Ti Al Ti Ti Ti Al Ti Ti Ti Al Ti Ti Ti Al Ti Ti Ti Al Ti Ti Ti Al Ti Ti Ti Al Ti Ti Ti Al Ti Ti Ti Al Ti Ti Ti Al Ti Ti Ti Al Ti Ti Ti Al Ti Ti Ti Al Ti Ti Ti Al Ti Ti Ti Al", "substrate_atoms": 28, "positions_from_the_learned_potential_A": [[-5.48, -1.06, 6.84], [-5.47, -3.18, 9.7], [-1.87, -1.3, 12.9], [-3.67, -1.35, 15.5], [-7.31, 2.11, 6.84], [-7.3, -0.01, 9.7], [-3.65, 1.95, 12.91], [-5.61, 1.88, 15.51], [-3.65, 2.11, 6.84], [-3.64, -0.01, 9.7], [-7.4, -4.43, 12.62], [-2.04, 1.79, 15.67], [-5.48, 5.28, 6.84], [-5.47, 3.16, 9.7], [-1.84, 5.07, 12.84], [-3.6, 5.13, 15.57], [-7.31, -4.23, 6.84], [-9.13, 3.16, 9.7], [-5.55, 5.03, 12.76], [-7.2, 4.85, 15.52], [-1.82, 5.28, 6.84], [-1.81, 3.16, 9.7], [-5.5, -1.27, 12.92], [-7.14, -1.49, 15.68], [-1.82, -1.06, 6.84], [-3.64, 6.33, 9.7], [-7.34, 1.86, 12.45], [-1.79, 8.26, 15.57], [-8.12, 0.26, 27.61], [-6.38, -1.75, 27.61], [-5.51, 0.76, 27.61], [-1.79, 3.98, 27.72], [-7.61, -2.88, 25.34], [-2.1, 5.54, 25.34], [-3.0, 2.94, 25.34], [-6.68, -0.25, 25.29], [-8.18, 0.27, 22.98], [-6.37, -1.8, 22.98], [-5.48, 0.8, 22.98], [-1.79, 3.98, 22.98], [-7.62, -2.89, 20.62], [-2.07, 5.54, 20.62], [-3.0, 2.96, 20.62], [-6.68, -0.25, 20.66], [-8.16, 0.25, 18.29], [-6.34, -1.85, 18.42], [-5.49, 0.74, 18.33], [-1.79, 3.98, 18.25], [-2.63, 1.31, 27.61], [-0.89, -0.69, 27.61], [-7.34, -4.52, 27.61], [-3.62, -1.3, 27.72], [-2.12, -1.82, 25.34], [-3.93, 0.26, 25.34], [-4.83, -2.35, 25.34], [-1.18, 0.81, 25.29], [-2.68, 1.32, 22.98], [-0.88, -0.74, 22.98], [-7.31, -4.48, 22.98], [-3.62, -1.3, 22.98], [-2.1, -1.81, 20.67], [-3.95, 0.27, 20.66], [-4.83, -2.37, 20.66], [-1.18, 0.81, 20.66], [-2.73, 1.34, 18.43], [-0.93, -0.71, 18.35], [-7.33, -4.5, 18.31], [-3.62, -1.3, 18.46], [-6.29, 5.54, 27.61], [-4.55, 3.53, 27.61], [-3.68, 6.04, 27.61], [-7.28, 2.93, 27.72], [-5.78, 2.4, 25.34], [-7.59, 4.49, 25.34], [-8.49, 1.88, 25.34], [-4.84, 5.04, 25.29], [-6.34, 5.55, 22.98], [-4.54, 3.48, 22.98], [-3.65, 6.08, 22.98], [-7.28, 2.92, 22.98], [-5.78, 2.41, 20.6], [-7.58, 4.48, 20.6], [-8.48, 1.88, 20.6], [-4.84, 5.04, 20.65], [-6.29, 5.57, 18.32], [-4.54, 3.5, 18.29], [-3.62, 6.12, 18.4], [-7.29, 2.91, 18.24]], "relaxed_positions_A": [[-5.48, -1.06, 6.84], [-5.47, -3.18, 9.7], [-1.81, -1.01, 12.68], [-3.69, -2.0, 15.54], [-7.31, 2.11, 6.84], [-7.3, -0.01, 9.7], [-3.62, 2.13, 12.69], [-5.5, 1.24, 15.53], [-3.65, 2.11, 6.84], [-3.64, -0.01, 9.7], [-7.28, -4.16, 12.65], [-1.85, 1.14, 15.6], [-5.48, 5.28, 6.84], [-5.47, 3.16, 9.7], [-1.85, 5.31, 12.66], [-3.65, 4.4, 15.6], [-7.31, -4.23, 6.84], [-9.13, 3.16, 9.7], [-5.48, 5.28, 12.68], [-7.35, 4.31, 15.52], [-1.82, 5.28, 6.84], [-1.81, 3.16, 9.7], [-5.5, -0.99, 12.68], [-7.27, -1.99, 15.58], [-1.82, -1.06, 6.84], [-3.64, 6.33, 9.7], [-7.32, 2.13, 12.67], [-1.8, 7.52, 15.54], [-8.14, -0.35, 27.63], [-6.41, -2.36, 27.63], [-5.54, 0.15, 27.62], [-1.82, 3.37, 27.73], [-7.64, -3.49, 25.36], [-2.12, 4.93, 25.36], [-3.02, 2.33, 25.36], [-6.7, -0.86, 25.31], [-8.2, -0.34, 23.0], [-6.4, -2.41, 23.0], [-5.5, 0.19, 23.0], [-1.82, 3.37, 23.0], [-7.66, -3.5, 20.63], [-2.1, 4.93, 20.62], [-3.03, 2.35, 20.63], [-6.7, -0.86, 20.67], [-8.19, -0.37, 18.32], [-6.37, -2.47, 18.42], [-5.52, 0.11, 18.37], [-1.82, 3.36, 18.2], [-2.65, 0.7, 27.63], [-0.92, -1.3, 27.63], [-7.37, -5.13, 27.62], [-3.65, -1.91, 27.73], [-2.15, -2.43, 25.36], [-3.95, -0.35, 25.36], [-4.85, -2.95, 25.36], [-1.21, 0.2, 25.31], [-2.71, 0.72, 23.0], [-0.9, -1.35, 23.0], [-7.33, -5.09, 23.0], [-3.65, -1.91, 23.0], [-2.13, -2.41, 20.69], [-3.98, -0.35, 20.68], [-4.84, -2.98, 20.68], [-1.21, 0.21, 20.67], [-2.77, 0.73, 18.42], [-0.94, -1.31, 18.37], [-7.36, -5.1, 18.32], [-3.64, -1.91, 18.46], [-6.31, 4.93, 27.63], [-4.58, 2.93, 27.63], [-3.71, 5.43, 27.62], [-7.31, 2.32, 27.73], [-5.81, 1.79, 25.36], [-7.61, 3.88, 25.36], [-8.51, 1.27, 25.36], [-4.87, 4.43, 25.31], [-6.37, 4.94, 23.0], [-4.57, 2.87, 23.0], [-3.67, 5.47, 23.0], [-7.31, 2.32, 23.0], [-5.82, 1.8, 20.62], [-7.6, 3.87, 20.6], [-8.51, 1.28, 20.61], [-4.86, 4.43, 20.67], [-6.29, 4.96, 18.35], [-4.55, 2.89, 18.33], [-3.62, 5.51, 18.41], [-7.3, 2.31, 18.18]], "largest_force_eV_per_A": 0.068}, "notes_on_the_results": {"warnings": ["The joined cell has rearranged, moving an atom of Pm in Pm by 2.2 Å, and another search could end elsewhere."]}, "run_times": ["structure search with the learned potential PET-MAD and D3 (88 atoms): 170 s on 16 vCPUs (AMD EPYC).", "r²SCAN+rVV10 relaxation of a slab in our DFT code, 2 runs (60 to 88 atoms): 61 to 1,312 s each on 16 vCPUs (AMD EPYC, Intel Xeon).", "r²SCAN+rVV10 single point of a slab in our DFT code, 3 runs (28 to 88 atoms): 14 to 161 s each on 16 vCPUs (AMD EPYC, Intel Xeon).", "r²SCAN+rVV10 relaxation of a slab in our DFT code (28 atoms): 94 s on 16 vCPUs (Intel Xeon)."]}